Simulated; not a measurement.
{"film": "amorphous In–Ga oxide (In:Ga = 1:5)", "defect": "an oxygen vacancy", "method": "Plane-wave PAW DFT in VASP 6.6.1, with the potentials In_d, Ga_d_GW, Zn, O and H, at 450 eV, in a periodic amorphous cell of about 72 metal atoms, made self-consistent at the one k-point (¼, ¼, ¼). Each run begins with a rough one in PBEsol, which in a charged cell gives a BRMIX warning, as it starts from neutral atoms. Every run is a single point at a structure that r²SCAN relaxed in our DFT code, in a cell that a learned potential had quenched. A defect's structure is a minimum from a search about one site. It needn't be the lowest there, nor its charge the stable one. The cell has one defect for about 100 O, and a uniform background cancels any charge. Its O are matched to the perfect film's by the least movement, which also names any vacant site, and a distance from the defect is from the nearest of that site and its H. The O K edge is the absorption of X-rays by one O's 1s electron, in the dipole approximation, as the mean of three polarisations. The cell is made self-consistent, without spin, with a whole 1s electron or half of one taken from that O and from the cell, in the meta-GGA r²SCAN or LAK. With that density held, the empty levels are found at four special k-points. A line's energy is its level, plus the cost in total energy of the whole hole in the same functional, plus one constant for each method, which puts crystalline ZnO's highest peak at 537.6 eV, the median of seven published spectra, which span 1.1 eV. Lines are Gaussians, 1 eV wide at half height, and there are no vibrations or excitations of a second electron. Everything is for 528 to 548 eV. The edge is where the cross-section first reaches 0.25 Mb, the mean energy is weighted by it, and a peak is a maximum that stands out by 3% of the highest. An initial-state shift is the depth of r²SCAN's 1s level with no hole, less the mean in the perfect cell. For that, the levels of the half of the atoms that lie furthest from the defect are aligned with the perfect cell's. The O is the hydroxyl's, or at a vacancy the one within 4 Å whose level the vacancy changes most, up or down. It's compared with the O at the same site of the perfect film. A film's spectrum would be the mean over all its O. The initial-state shifts aren't corrected for the charged defect's periodic images or background. In, Ga and Zn count as bonded to O within 2.65, 2.35 and 2.5 Å, and to H within 2.45, 2.2 and 2.25, and H to O within 1.3.", "film's_making": "The film is modelled by 8 cubic, periodic and stoichiometric cells of 180 atoms, with no surface and no hydrogen of their own. A learned potential cooled each from a melt, at 10 K/ps from 1,900 to 700 K, at no pressure. r²SCAN relaxed the cells to zero pressure, though a cube keeps a shear stress of about 1 GPa, and aged them: it put a vacancy (neutral, and +2) or a proton at each O, or a hydride beside each metal atom, relaxed, undid that and relaxed again, and kept any form that was over 0.04 eV lower with no O–O or metal–metal bond. A wider search can still find lower ones. A sputtered or ALD film isn't made so, and its structure may differ.", "known_errors": "At three sites in r²SCAN with a whole hole, a 3×3×3 mesh in place of the four k-points changed the cross-section by 1% on average, and moved the edge and peaks by at most 0.1 eV, though a faint peak can come or go. No larger cell was tried, and no second code has repeated a spectrum.", "lab_check": "Six measured peaks of crystalline β-Ga₂O₃, In₂O₃ and Mg(OH)₂ were compared with our nearest ones. On the scale that we had fixed beforehand, from the highest peaks of ZnO and MgO, r²SCAN's with a whole hole were 1.0 eV off on average, or 30% of the peaks' spacing, which misses our bar of 15%. That matched different peaks of MgO, so after seeing the spectra we set the scale here on ZnO alone. On it the miss is 0.5 eV (15%) with a whole hole in either functional, which is no fresh test. Half a hole does as well on the oxides, but gives no separate first peak in the hydroxide. The heights weren't checked, and we found no measured spectrum of a film like these or of a defect.", "series": "O K edges: oxygen vacancies in amorphous In–Ga oxide (In:Ga = 1:5)", "cell": {"name": "cell 3, site 95, from a later search", "atoms_with_no_defect": "In12 Ga60 O108", "side_Å": 13.06, "film's_density_g/cm³": 5.5}, "charge": "+2", "metals_about_the_vacant_site_in_the_perfect_film": "Ga3", "atoms_within_4_Å_of_the_defect_or_described_below,_by_their_numbers_in_this_cell,_xyz_in_Å": "the vacant site: 0.00 0.00 0.00; O 146: -1.50 -0.77 -0.94; Ga 31: -1.37 1.06 -1.39; O 127: -1.35 2.00 0.24; O 86: 2.45 0.57 -0.39; Ga 22: 2.04 -1.18 -1.00; O 128: 0.24 1.68 -2.15; O 99: 1.69 -2.17 0.47; O 124: 0.89 -1.31 -2.40; Ga 39: 1.71 2.15 -1.03; Ga 49: -0.79 -1.94 -2.25; Ga 55: -2.10 1.42 1.81; O 126: 0.48 -1.58 2.70; Ga 61: -2.85 -1.47 0.22; O 143: -2.91 -0.24 1.56; O 79: 1.29 3.20 0.46; O 115: -0.90 1.13 3.17; In 5: -0.13 -3.26 1.22; Ga 68: 2.24 -1.67 2.18; Ga 12: -0.47 3.70 0.11; O 92: -2.11 -3.07 0.72; O 111: -2.99 1.24 -2.22; Ga 29: -0.33 -0.53 3.93", "O": "atom 127", "is": "the most changed O within 4 Å", "neighbours_(and_how_many_O_each_metal_has)": "Ga at 1.83 Å (4 O), Ga at 1.88 Å (4 O), Ga at 1.92 Å (4 O)", "from_the_defect_Å": 2.42, "in_the_perfect_film": "Ga at 1.86 Å (4 O), Ga at 1.87 Å (4 O), Ga at 1.94 Å (5 O)", "moved_from_there_Å": 0.17, "initial-state_shift_in_r²SCAN_eV": 1.21, "of_which_the_change_from_the_perfect_film_eV": 0.89, "absorption_in_the_perfect_film": {"cross-section_in_Mb_at_every_0.5_eV_from_528_eV": {"r²SCAN, whole hole": "0.00 0.00 0.00 0.00 0.00 0.00 0.00 0.02 0.07 0.16 0.34 0.60 0.92 1.08 0.95 0.90 1.10 1.12 0.97 0.95 1.02 0.99 0.73 0.53 0.50 0.50 0.45 0.41 0.39 0.38 0.40 0.41 0.42 0.40 0.35 0.30 0.27 0.29 0.33 0.35 0.36", "r²SCAN, half a hole": "0.00 0.00 0.00 0.00 0.00 0.00 0.01 0.03 0.08 0.15 0.27 0.47 0.68 0.79 0.76 0.84 1.09 1.19 1.11 1.14 1.35 1.42 1.10 0.82 0.73 0.64 0.56 0.53 0.50 0.50 0.52 0.54 0.54 0.50 0.41 0.34 0.34 0.37 0.40 0.40 0.39", "LAK, whole hole": "0.00 0.00 0.00 0.00 0.00 0.00 0.00 0.02 0.07 0.17 0.36 0.60 0.89 1.05 0.92 0.88 1.08 1.08 0.95 0.95 0.99 0.95 0.70 0.50 0.48 0.48 0.43 0.40 0.37 0.37 0.40 0.41 0.42 0.40 0.35 0.30 0.27 0.28 0.31 0.34 0.35"}, "peaks_in_eV_(and_Mb)": {"r²SCAN, whole hole": "534.5 (1.08), 536.3 (1.16), 538.2 (1.04)", "r²SCAN, half a hole": "536.4 (1.19), 538.3 (1.45), 543.8 (0.55)", "LAK, whole hole": "534.5 (1.05), 536.2 (1.12), 538.2 (0.99), 544.0 (0.42)"}, "edge_eV": {"r²SCAN, whole hole": 532.79, "r²SCAN, half a hole": 532.92, "LAK, whole hole": 532.74}, "mean_energy_eV": {"r²SCAN, whole hole": 538.73, "r²SCAN, half a hole": 539.23, "LAK, whole hole": 538.71}}, "absorption_with_the_defect": {"cross-section_in_Mb_at_every_0.5_eV_from_528_eV": {"r²SCAN, whole hole": "0.00 0.00 0.00 0.00 0.00 0.00 0.00 0.00 0.03 0.09 0.25 0.57 0.77 0.85 0.96 1.05 1.17 1.22 1.16 1.09 0.99 0.87 0.81 0.72 0.59 0.51 0.45 0.38 0.32 0.32 0.35 0.36 0.35 0.32 0.30 0.31 0.33 0.31 0.31 0.33 0.34", "r²SCAN, half a hole": "0.00 0.00 0.00 0.00 0.00 0.00 0.00 0.00 0.02 0.08 0.22 0.42 0.58 0.69 0.74 0.85 1.04 1.15 1.23 1.31 1.26 1.26 1.30 1.13 0.87 0.74 0.64 0.50 0.44 0.47 0.49 0.47 0.42 0.37 0.37 0.39 0.37 0.35 0.36 0.38 0.39", "LAK, whole hole": "0.00 0.00 0.00 0.00 0.00 0.00 0.00 0.01 0.04 0.12 0.28 0.60 0.76 0.82 0.95 1.13 1.25 1.17 1.01 0.98 0.93 0.85 0.79 0.71 0.57 0.48 0.43 0.36 0.31 0.31 0.34 0.35 0.34 0.31 0.30 0.31 0.33 0.32 0.30 0.30 0.32"}, "peaks_in_eV_(and_Mb)": {"r²SCAN, whole hole": "536.4 (1.22), 543.4 (0.36)", "r²SCAN, half a hole": "537.5 (1.31), 538.9 (1.30), 543.0 (0.49)", "LAK, whole hole": "536.1 (1.25), 543.4 (0.35)"}, "edge_eV": {"r²SCAN, whole hole": 533.01, "r²SCAN, half a hole": 533.07, "LAK, whole hole": 532.94}, "mean_energy_eV": {"r²SCAN, whole hole": 538.73, "r²SCAN, half a hole": 539.27, "LAK, whole hole": 538.68}}, "change_from_the_perfect_film_eV": {"edge": {"r²SCAN, whole hole": 0.22, "r²SCAN, half a hole": 0.15, "LAK, whole hole": 0.2}, "mean energy": {"r²SCAN, whole hole": 0.0, "r²SCAN, half a hole": 0.04, "LAK, whole hole": -0.03}}, "run_times": ["r²SCAN ground state, with core levels and field gradients, in VASP, 2 runs (179 to 180 atoms): 464 to 642 s each on 16 vCPUs (AMD EPYC, Intel Xeon).", "r²SCAN single point with a core hole, and its absorption at that density, in VASP, 2 runs (179 to 180 atoms): 2,160 to 3,217 s each on 16 vCPUs (AMD EPYC, Intel Xeon).", "r²SCAN single point with half a core hole, and its absorption at that density, in VASP, 2 runs (179 to 180 atoms): 1,951 to 2,380 s each on 16 vCPUs (AMD EPYC).", "LAK single point with a core hole, and its absorption at that density, in VASP, 2 runs (179 to 180 atoms): 2,358 to 2,946 s each on 16 vCPUs (AMD EPYC).", "LAK ground state, with core levels and field gradients, in VASP, 2 runs (179 to 180 atoms): 816 to 1,088 s each on 16 vCPUs (AMD EPYC, Intel Xeon)."]}